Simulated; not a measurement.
{"formula": "Au3In2Sb", "space_group": "Cmcm", "property": "Mössbauer parameters", "of": {"nucleus": "121Sb"}, "method": {"name": "r²SCAN", "program": "dft", "known_error": "In our tests its isomer shifts missed 16 measured ones by 0.5 mm/s on average, and its quadrupole couplings missed 83 measured ones of various elements, three of them Sb's, by 10% in the median."}, "notes": ["The parameters are for atoms at rest. Velocities are for the γ ray of 37.13 keV. The coupling is eQVzz, for the ground level's tabulated quadrupole moment Q of −543 mb (Stone, IAEA, INDC(NDS)-0833, 2021).", "The isomer shift is against InSb, from the density at the nucleus by a straight line that is fitted to the measured shifts of 16 sites. In our tests that line put InSb itself at +0.47 mm/s, and not at zero. How well it ranks similar crystals hasn't been tested.", "Spin–orbit coupling is left out, which can move the gradients at and beside Au, In and Sb. In our tests it moved some heavy elements' by next to nothing, and Bi's in Bi₂Se₃ by over half."], "caution": "Some of these results are doubtful; see the notes after them.", "structure": {"cell": {"a": 13.005, "b": 7.475, "c": 5.62}, "sites": [["Au", "4a", 0, 0, 0], ["Au", "8e", 0.3329, 0, 0], ["In", "8g", 0.1687, 0.1645, 0.25], ["Sb", "4c", 0, 0.6746, 0.25]], "relaxed_in": "r²SCAN", "starting_structure": "a calculated one from the Alexandria database"}, "values": {"sites": {"Sb": {"isomer_shift_mm_per_s": -2.07, "quadrupole_coupling_mm_per_s": 3.48, "Vzz_1e21_V_per_m2": -7.94, "asymmetry": 0.2, "Vzz_axis": "along c"}}}, "ground_state": {"method": "r²SCAN", "program": "dft", "energy_above_hull_meV_per_atom": 4, "magnetic_order": "none"}, "notes_on_the_results": {"notes": ["At Sb, a coarser mesh of k-points changes the quadrupole coupling by 0.33 mm/s.", "By Löwdin's projections, Sb's valence shell holds 1.82 s and 3.39 p electrons, of which the p orbital along the axis of Vzz holds 1.17 electrons, and the two across it 1.11 each on average. These counts move charge from anions to cations, so they compare only between sites with like neighbours, and to about 0.03 electron. In our tests an imbalance of under 0.2 electron followed the gradient poorly. In a few test crystals an s electron was worth about −19 mm/s of shift, and a p electron +1."]}, "run_times": {"this_property": ["r²SCAN single point with electric field gradients, 2 runs (12 atoms): 10 s (320 k-points) and 20 s (720 k-points) on 16 vCPUs (AMD EPYC).", "r²SCAN single point (12 atoms, 336 k-points): 54 s on 16 vCPUs (AMD EPYC).", "Together these used 22 vCPU-minutes."]}}